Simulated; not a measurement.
{"formula": "NaAsS2", "space_group": "P2_1/c", "property": "relaxed structure and ground state", "method": {"name": "optB86b-vdW", "program": "VASP 6.6.1", "in_general": "The crystal is relaxed with density functional theory in VASP, a plane-wave PAW code, using optB86b-vdW, a nonlocal van der Waals functional, with spin. DFT starts from a learned potential's guess (PET-MAD or PET-OMat) where that lies near the starting structure, and from the starting structure too where the guess goes far. A few collinear magnetic orders are tried wherever a moment survives, and the relaxation keeps the starting symmetry unless such an order lowers it. All this is at 0 K, for perfectly ordered crystals, without zero-point energy, spin–orbit coupling or a Hubbard U. VASP gives the energies, forces and stresses, and our own optimiser moves the atoms and the cell, with the stress corrected for the finite cutoff."}, "structure": {"cell": {"a": 5.785, "b": 11.405, "c": 5.569, "beta": 90.72}, "sites": [["Na", "4e", -0.0005, 0.1242, 0.2622], ["As", "4e", 0.446, 0.1437, 0.7506], ["S", "4e", 0.0684, 0.1256, 0.7642], ["S", "4e", 0.493, 0.6556, 0.1703]], "relaxed_in": "optB86b-vdW", "starting_structure": "a measured one from the Crystallography Open Database", "before_relaxation": {"space_group": "P2_1/c", "cell": {"a": 5.859, "b": 11.291, "c": 5.569, "beta": 92.95}, "sites": [["Na", "4e", 0.0095, 0.1246, 0.2687], ["As", "4e", 0.4606, 0.1416, 0.7779], ["S", "4e", 0.0922, 0.1242, 0.7753], ["S", "4e", 0.4768, 0.6607, 0.1303]]}}, "values": {"volume_Å3_per_atom": 22.96, "density_g_per_cm3": 2.93, "formation_energy_eV_per_atom": -0.656, "band_gap_eV": 1.25, "least_direct_gap_eV": 1.37, "magnetic_order": "none"}, "measured": ["Measured at an unlisted temperature: a = 5.859 Å, b = 11.291 Å, c = 5.569 Å and β = 92.95° (Palazzi and Jaulmes, Acta Crystallographica B 33, 908, 1977; COD 2107325). The relaxed volume is 0.1% smaller. In the measured cell, the relaxed fractional coordinates put every atom within 0.25 Å of its measured place."], "notes_on_the_results": {"notes": ["Relaxed NaAsS₂: space group P2_1/c, 16 atoms in the primitive cell, 22.96 Å³ per atom, 2.93 g/cm³", "Neighbours: Na has 6 S at 2.81 to 2.98 Å [NaS₆ octahedron, angles 75 to 106°]. As has 3 S (1 at 2.20, 1 at 2.36 and 1 at 2.38 Å) [AsS₃ trigonal pyramid]. S1 has 1 As at 2.20 Å and 4 Na (1 at 2.81, 1 at 2.82 and 2 at 2.88 Å). S2 has 2 As at 2.36 and 2.38 Å (102° apart) and 2 Na at 2.90 and 2.98 Å. The shortest Na–Na distance is 3.88 Å.", "DFT ends in this structure both from the starting structure and from a learned potential's guess.", "Formation energy: −0.656 eV per atom, from bcc Na (space group Im-3m), grey As (space group R-3m) and orthorhombic S₈ (space group Fddd).", "Magnetism: no moments survive from a start with parallel spins.", "Band gap (optB86b-vdW): 1.25 eV, indirect, from a point near k = (0.28, 0, −0.25) to the zone-boundary point k = (0.5, 0, 0). The least direct gap is 1.37 eV, at the zone-boundary point k = (0.5, 0, 0). Here k is in the reciprocal axes of the conventional cell."]}, "run_times": {"this_calculation": ["VASP, optB86b-vdW single point, 3 runs (16 atoms): from 52 s (16 k-points, spin-polarised, light settings) to 82 s (60 k-points) on 32 vCPUs (AMD EPYC), summing to 3.5 min.", "The learned potential PET-OMat, finite-difference Hessian to precondition DFT's relaxation, 3 runs (16 atoms): 9 to 10 s each on 4 vCPUs (AMD EPYC), summing to 28 s.", "VASP, optB86b-vdW relaxation, 3 runs (16 atoms): from 81 s (8 k-points, 4 steps) to 3.6 min (16 k-points, 5 steps) on 32 vCPUs (AMD EPYC), summing to 7.8 min.", "VASP, optB86b-vdW single point with band energies (16 atoms, 24 k-points, bands at 111 k-points): 2.2 min on 32 vCPUs (Intel Xeon).", "Together these used 7.2 vCPU-hours."]}}